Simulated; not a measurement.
{"formula": "Ca5Mg2Ga2", "space_group": "Cmce", "property": "relaxed structure and formation energy", "method": {"name": "r²SCAN", "program": "dft", "known_error": "On alloys and other crystals with few anions or none in our tests, it missed measured formation enthalpies by 0.05 eV per atom and volumes by 1.5% on average. Its competing phases and elements may have used any of our builds. Put on one zero, their energies agreed within 0.13 meV per atom in nine of ten, but about one magnetic run in fifty ended in another state."}, "notes": ["A learned potential took the relaxation's first steps, and DFT finished it. No distortion of lower symmetry was looked for, except any that an order of spins or orbitals brings, so the crystal may be unstable against one.", "The hull is built from a list of measured and predicted phases of these elements, in the same method. Most of those were relaxed by a learned potential and then loosely by DFT, which in a few left the potential's cell as it was.", "The states at the Fermi level are averaged over about 0.1 eV.", "A label such as Ca1 counts that element's sites, in the structure's order.", "The formation energy is relative to fcc Ca, hcp Mg and α-Ga.", "Our list of phases has no other structure of this formula, so none was compared."], "structure": {"cell": {"a": 17.433, "b": 7.971, "c": 8.048}, "sites": [["Ca", "4a", 0, 0, 0], ["Ca", "16g", 0.1216, 0.1854, 0.315], ["Mg", "8d", 0.2241, 0, 0], ["Ga", "8f", 0, 0.108, 0.6102]], "relaxed_in": "r²SCAN", "before_relaxation": {"source": "a calculated one from the Alexandria database", "space_group": "Cmce", "cell": {"a": 17.307, "b": 8.054, "c": 8.055}, "sites": [["Ca", "4a", 0, 0, 0], ["Ca", "16g", 0.1223, 0.1846, 0.3161], ["Mg", "8d", 0.2236, 0, 0], ["Ga", "8f", 0, 0.1104, 0.6115]]}}, "values": {"formation_energy_eV_per_atom": -0.203, "energy_above_hull_meV_per_atom": 111, "cohesive_energy_eV_per_atom": 2.37, "band_gap_eV": 0.0, "states_at_fermi_level_per_eV_per_atom": 0.81, "unenhanced_sommerfeld_coefficient_mJ_per_K2_per_mol_of_atoms": 1.9, "density_g_per_cm3": 2.31, "volume_Å3_per_atom": 31.06, "magnetic_order": "none", "dimensions_of_bonding": 3, "is_polar": false, "nearest_neighbours_Å": {"Ga–Ga": 2.47, "Ca–Ga": 3.15, "Ca–Mg": 3.41}, "neighbours": {"Ca1": "4 Ga at 3.25 Å, 8 Ca (4 at 3.61 and 4 at 3.62 Å) and 2 Mg at 3.91 Å", "Ca2": "3 Ga (1 at 3.15, 1 at 3.21 and 1 at 3.24 Å), 3 Mg (1 at 3.41, 1 at 3.42 and 1 at 3.44 Å) and 2 Ca at 3.61 and 3.62 Å", "Mg": "7 Ca (6 at 3.41 to 3.44 and 1 at 3.91 Å)", "Ga": "1 Ga at 2.47 Å and 8 Ca at 3.15 to 3.25 Å"}, "lowest_mixture_of_other_formulas": [{"formula": "Ca28Ga11", "space_group": "Imm2", "share_of_atoms": 0.481, "formation_energy_eV_per_atom": -0.362, "structure_is_from": "the Materials Project"}, {"formula": "CaMg2", "space_group": "P6_3/mmc", "share_of_atoms": 0.333, "formation_energy_eV_per_atom": -0.131, "structure_is_from": "the Materials Project"}, {"formula": "Ca8Ga7", "space_group": "P2_13", "share_of_atoms": 0.185, "formation_energy_eV_per_atom": -0.519, "structure_is_by_analogy": true}], "energy_above_that_mixture_meV_per_atom": 111}, "notes_on_the_results": {"notes": ["No moments survive from a start with parallel spins."]}, "run_times": {"relaxation_and_ground_state": ["The learned potential PET-MAD, first guess at the structure, which DFT may not use (18 atoms): 11 s on 4 vCPUs (AMD EPYC).", "r²SCAN single point, 2 runs (18 atoms): 31 s (72 k-points, light settings) and 78 s (16 k-points, spin-polarised) on 4 vCPUs (Intel Xeon).", "r²SCAN single point, 2 runs (18 atoms): 26 s (162 k-points) and 36 s (72 k-points, spin-polarised, light settings) on 16 vCPUs (Intel Xeon).", "r²SCAN relaxation (18 atoms, 90 k-points, 6 steps): 38 s on 16 vCPUs (Intel Xeon).", "r²SCAN single point with band energies (18 atoms, 90 k-points, bands at 96 k-points): 29 s on 16 vCPUs (Intel Xeon).", "Together these used 42 vCPU-minutes."]}}